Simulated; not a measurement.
{"formula": "K2PbCu2Br6", "space_group": "C2/m", "property": "orbital make-up of the electronic states", "method": {"name": "r²SCAN+rVV10, with Löwdin's projections of the states", "program": "our DFT code", "known_error": "In our tests on 61 crystals, our DFT code and VASP agreed within 0.05 eV on a centre and 1 point on a share nine times in ten, but another choice of orbitals often changes a share by 10 to 60% of itself, and typically moves a centre by 0.1 eV, or by 0.3 for an early metal's d and 0.7 for a metal's p."}, "notes": ["Our DFT code projects the states on free atoms' orbitals, made orthogonal by Löwdin's method, and our own script averages over energy, so counts and shares are approximate.", "A shell's centre is the mean energy of the middle 80% of its filled states, over all its element's atoms, and its marks are the means around their 10% and 90% points. Its count includes its share of the bonds, so a formally empty shell has one too.", "Energies are from the valence-band top, and states are counted down to −12 eV, or −17 for K 3p, Pb 6s, Pb 6p and Br 4p. A shell may have gaps between its marks, so its centre is a mean and needn't be a level. Weight in a distant band can pull a mark far out, and the centre too.", "The shares of the highest filled and the lowest empty state are means over any states that are degenerate with them. Those within 0.3 eV can differ, since a flatter band nearby can outweigh that state.", "These states are calculated without spin–orbit coupling, which would split Br 4p and Pb 6p.", "The remaining notes are on the crystal's structure and ground state.", "r²SCAN binds monovalent Cu in halides too weakly against divalent Cu and the metal, by 0.3 to 0.5 eV for each Cu atom in our tests against measurement. So it makes the real CuCl, CuBr and CuI unstable, and halides with less Cu too stable.", "r²SCAN+rVV10 puts Cu's and Ag's filled d levels too high, so such a compound's gap is typically 1 to 2 eV too narrow, and can close.", "With spin–orbit coupling a gap in r²SCAN+rVV10 is usually too narrow, so it needn't be nearer the real one than the gap without."], "caution": "Some of these results are doubtful; see the notes after them.", "structure": {"cell": {"a": 13.268, "b": 7.785, "c": 7.823, "beta": 119.98}, "sites": [["K", "4i", 0.2354, 0, 0.7031], ["Pb", "2a", 0, 0, 0], ["Cu", "4i", 0.4591, 0, 0.3124], ["Br", "4i", 0.2543, 0, 0.1311], ["Br", "8j", 0.0677, 0.2526, 0.3303]], "relaxed_in": "r²SCAN+rVV10", "starting_structure": "a calculated one from the Alexandria database"}, "values": {"filled_shells": {"K 3p": {"electrons_per_atom": 6.0, "centre_eV": -13.65, "lower_mark_eV": -13.7, "upper_mark_eV": -13.6}, "Pb 6s": {"electrons_per_atom": 2.0, "centre_eV": -7.56, "lower_mark_eV": -8.9, "upper_mark_eV": -2.1}, "Pb 6p": {"electrons_per_atom": 1.4, "centre_eV": null, "lower_mark_eV": null, "upper_mark_eV": -1.3}, "Cu 3d": {"electrons_per_atom": 9.8, "centre_eV": -0.95, "lower_mark_eV": -3.0, "upper_mark_eV": -0.2}, "Br 4p": {"electrons_per_atom": 5.6, "centre_eV": -3.03, "lower_mark_eV": -4.4, "upper_mark_eV": -1.4}}, "shares_within_0.3_eV_of_the_valence_band_top_percent": {"Cu 3d": 70, "Br 4p": 26, "Pb 6s": 1, "Pb 6p": 1, "the rest": 2}, "shares_within_0.3_eV_of_the_conduction_band_bottom_percent": {"Pb 6p": 37, "Br 4p": 11, "Cu 3d": 4, "the rest": 48}, "shares_of_the_highest_filled_state_percent": {"Cu 3d": 64, "Br 4p": 32, "Pb 6s": 2, "the rest": 2}, "shares_of_the_lowest_empty_state_percent": {"Pb 6p": 37, "Br 4p": 9, "Cu 3d": 5, "the rest": 49}}, "ground_state": {"method": "r²SCAN+rVV10", "program": "our DFT code", "energy_above_hull_meV_per_atom": 68, "magnetic_order": "none"}, "notes_on_the_results": {"notes": ["Part of Pb 6p lies far down, among the s bands, which pull its lower mark down to −15.2 eV, and can pull its centre too, which comes out at −5.01 eV, so neither is given as a value.", "The highest energy at which K 3p holds most of the states is −13.57 eV, and the next band begins 5.10 eV above that.", "The rest of the states lies in shells that aren't named, such as most elements' outer s, or in no orbital, as between the atoms. At the conduction-band bottom it is so large that the named shells are a poor description. Most metals' empty p shells aren't projected on, so their neighbours' counts and shares take in part of that weight."]}, "run_times": {"this_property": ["Our DFT code, r²SCAN+rVV10 single point with density of states (11 atoms, 4×4×4 k-mesh, 648-point k-mesh for the density of states): 44 s on 16 vCPUs (Intel Xeon)."]}}